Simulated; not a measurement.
{"formula": "SnO2", "space_group": "P4_2/mnm", "property": "an insulator's quasiparticle gap, as photoemission measures it", "method": {"name": "G₀W₀, starting from the crystal as relaxed in r²SCAN", "program": "dft", "settings": {"start": "HSE06"}, "as_run": ["G₀W₀ from HSE06, by the DFT code, on the structure that r²SCAN relaxed in the DFT code, with the screening's full dependence on frequency and without spin–orbit coupling or phonons."], "by_quantity": ["band gap, least direct gap: G₀W₀ from HSE06"], "in_general": "One step of many-body perturbation theory corrects a starting functional's band edges for screened exchange and correlation. Excitons, phonons and spin–orbit coupling, which usually lower absorption edges, are left out. Started from r²SCAN it averaged 0.1 eV above 24 simple solids' measured gaps, and started from HSE06 0.3, scattering by 0.2. From r²SCAN, shallow filled d levels left gaps too narrow, by 1.4 eV in CuCl and 0.5 in ZnO, probably partly because our basis is incomplete. The DFT code calculates the quasiparticle levels. Our own scripts extrapolate them in plane waves and k-points, interpolate the corrections onto the crystal's denser bands, and for heavy atoms may estimate spin–orbit coupling from its effect in r²SCAN."}, "notes": ["G₀W₀ from HSE06, by the DFT code, on the structure that r²SCAN relaxed in the DFT code, with the screening's full dependence on frequency and without spin–orbit coupling or phonons."], "values": {"band_gap_by_G₀W₀_from_HSE06_in_eV": 3.82, "least_direct_gap_by_G₀W₀_from_HSE06_in_eV": 3.82, "excess_of_the_least_direct_gap_over_the_band_gap_by_G₀W₀_from_HSE06_in_eV": 0}, "structure": {"cell": {"a": 4.76, "c": 3.201}, "sites": [["Sn", "2a", 0, 0, 0], ["O", "4f", 0.3059, 0.3059, 0]], "relaxed_in": "r²SCAN", "starting_structure": "a measured one from the Crystallography Open Database"}, "notes_on_the_results": {"notes": ["Band gap by G₀W₀: 3.82 eV, direct, at Γ.", "In HSE06, G₀W₀'s two edge states lie 2.84 eV apart. With bare exact exchange in place of HSE06's exchange and correlation they would lie 11.6 eV apart, so screening takes back 7.8 eV. The quasiparticles' weights Z are 0.79 at the top and 0.86 at the bottom.", "Convergence: 108 k-points, with the screening and the empty bands cut off at 100 eV, give an unconverged 3.41 eV. Extrapolating the mesh, from 45 and 108 points, changes that by −0.01 eV. Extrapolating the basis, by runs with harder PAW files and cutoffs of up to 400 eV on a coarser mesh, from r²SCAN, and by a remainder that is fitted to higher cutoffs in small cells, changes it by +0.42 eV. The numerical error is about ±0.06 eV, mostly from the basis.", "Spin–orbit coupling changes r²SCAN's gap by under 0.02 eV."], "on_the_method": {"caveats": ["The numerical error is about ±0.06 eV, mostly from the basis."], "uncertainty_of_the_calculation": {"band gap": "0.06 eV"}}}, "run_times": {"this_calculation": ["G₀W₀@HSE06 quasiparticle energies with their ground state, 2 runs (6 atoms, 191 bands, 100 eV screening cutoff): 6.0 min (45 k-points) and 15 min (108 k-points) on 4 vCPUs (Intel Xeon).", "G₀W₀@r²SCAN quasiparticle energies with their ground state, 4 runs (6 atoms, 8 k-points): from 32 s (191 bands, 100 eV screening cutoff) to 24 min (1,351 bands, 400 eV screening cutoff) on 4 vCPUs (Intel Xeon), summing to 32 min.", "r²SCAN single point with band energies (6 atoms, 175 k-points, bands at 26 k-points): 2 s on 4 vCPUs (Intel Xeon).", "r²SCAN+SOC single point with band energies (6 atoms, 175 k-points, with a search for the band edges over many further k-points): 13 s on 16 vCPUs (Intel Xeon).", "Together these used 3.6 vCPU-hours."]}}